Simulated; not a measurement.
{"formula": "C5H8Cl3MnNO", "space_group": "P2_1/c", "property": "band gap", "method": {"name": "HSE06, without phonons or spin–orbit coupling", "program": "dft", "known_error": "We have no test on such magnets, and in our tests on 44 magnetic insulators of 3d metals HSE06 missed the measured gap by 0.7 eV on average."}, "notes": ["Excitations within a partly filled d shell can absorb light far below this gap.", "The remaining notes are on the crystal's structure and ground state.", "r²SCAN+rVV10 can choose the wrong magnetic order, or give one to a crystal that really has none."], "values": {"band_gap_eV": 3.21, "gap_type": "direct", "valence_top_at": "Γ", "conduction_bottom_at": "Γ", "least_direct_gap_eV": 3.21}, "structure": {"cell": {"a": 11.283, "b": 7.145, "c": 14.076, "beta": 126.12}, "sites": [["N", "4e", 0.1485, 0.1325, 0.2549], ["H", "4e", -0.0012, 0.6314, 0.426], ["H", "4e", 0.0896, 0.1333, 0.4593], ["H", "4e", 0.1706, 0.636, 0.2222], ["H", "4e", 0.2165, 0.636, 0.4195], ["H", "4e", 0.233, 0.1303, 0.2464], ["H", "4e", 0.2934, 0.1311, 0.4366], ["H", "4e", 0.4244, 0.0001, 0.8702], ["H", "4e", 0.4835, 0.1955, 0.9306], ["Mn", "4e", 0.4998, 0.6609, 0.7602], ["C", "4e", 0.0113, 0.1325, 0.1553], ["C", "4e", 0.0641, 0.1338, 0.3723], ["C", "4e", 0.0795, 0.6342, 0.2288], ["C", "4e", 0.1064, 0.6338, 0.3389], ["C", "4e", 0.1787, 0.133, 0.3624], ["O", "4e", 0.4262, 0.1332, 0.8539], ["Cl", "4e", 0.3032, 0.0872, 0.1304], ["Cl", "4e", 0.3207, 0.5962, 0.1229], ["Cl", "4e", 0.4274, 0.6968, 0.8946]], "relaxed_in": "r²SCAN+rVV10", "starting_structure": "a measured one from the Crystallography Open Database"}, "ground_state": {"method": "r²SCAN+rVV10", "program": "dft", "energy_above_hull_meV_per_atom": 130, "band_gap_eV": 1.83, "magnetic_order": "antiferromagnetic"}, "run_times": {"this_property": ["HSE06 single point with band energies (76 atoms, 9 k-points, bands at 7 k-points, spin-polarised): 96 s on 32 vCPUs (AMD EPYC)."]}}